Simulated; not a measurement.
{"formula": "BaCaCuF7", "space_group": "P2_1/c", "property": "electric field gradients and quadrupole couplings", "method": {"name": "r²SCAN", "program": "dft", "known_error": "In our tests on 74 crystals, none a known magnet or with a U, 83 quadrupole couplings lay typically 10% from the measured ones, but small ones can be far off, and in four salts with nearly degenerate d orbitals Fe's Mössbauer splittings were mostly 1.6 to 3 times too large."}, "notes": ["The gradients are for atoms at rest. Vzz is the tensor's principal value of largest size. A coupling is the size of eQVzz/h, for the isotope's tabulated quadrupole moment Q (Stone, IAEA, INDC(NDS)-0833, 2021). A site's number counts its element's sites in the structure's order.", "The gradients are those of the magnetic state, whose order, uneven filling of the orbitals or slight distortion can give a site a gradient or an asymmetry that the structure's symmetry forbids. Where it makes a site's atoms differ, the largest is given. An NQR line leaves out the hyperfine field of that order, which would split it.", "The remaining notes are on the crystal's structure and ground state.", "r²SCAN can choose the wrong magnetic order, or give one to a crystal that really has none."], "caution": "The crystal's structure or ground state is in some doubt; see the notes after the results.", "values": {"sites": {"Ba": {"Vzz_1e21_V_per_m2": 7.67, "asymmetry": 0.3, "isotope": "137Ba", "quadrupole_coupling_size_MHz": 43.8, "highest_NQR_line_MHz": 22.2}, "Ca": {"Vzz_1e21_V_per_m2": 3.23, "asymmetry": 0.22, "isotope": "43Ca", "quadrupole_coupling_size_MHz": 3.19, "highest_NQR_line_MHz": 0.68}, "Cu": {"Vzz_1e21_V_per_m2": -2.9, "asymmetry": 0.05, "Vzz_axis": "towards a neighbouring F", "isotope": "63Cu", "quadrupole_coupling_size_MHz": 15.4, "highest_NQR_line_MHz": 7.73}, "F1": {"Vzz_1e21_V_per_m2": 12.7, "asymmetry": 0.11}, "F2": {"Vzz_1e21_V_per_m2": -2.17, "asymmetry": 0.55}, "F3": {"Vzz_1e21_V_per_m2": 11.9, "asymmetry": 0.14}, "F4": {"Vzz_1e21_V_per_m2": 11.2, "asymmetry": 0.06}, "F5": {"Vzz_1e21_V_per_m2": 10.7, "asymmetry": 0.16}, "F6": {"Vzz_1e21_V_per_m2": 13.5, "asymmetry": 0.12}, "F7": {"Vzz_1e21_V_per_m2": 11.1, "asymmetry": 0.05}}}, "structure": {"cell": {"a": 5.484, "b": 10.86, "c": 9.375, "beta": 92.14}, "sites": [["Ba", "4e", 0.232, 0.1529, 0.4805], ["Ca", "4e", 0.2251, 0.5768, 0.3619], ["Cu", "4e", 0.3085, 0.655, 0.6972], ["F", "4e", 0.0305, 0.732, 0.7736], ["F", "4e", 0.1123, 0.5266, 0.1438], ["F", "4e", 0.1426, -0.0213, 0.1086], ["F", "4e", 0.2291, 0.7406, 0.5273], ["F", "4e", 0.4136, 0.1048, 0.9058], ["F", "4e", 0.3998, 0.5563, 0.8532], ["F", "4e", 0.5036, 0.7126, 0.2717]], "relaxed_in": "r²SCAN", "starting_structure": "a calculated one from the Materials Project"}, "ground_state": {"method": "r²SCAN", "program": "dft", "energy_above_hull_meV_per_atom": 16, "magnetic_order": "antiferromagnetic"}, "notes_on_the_results": {"notes": ["Among the atoms of Cu, Vzz lies along 2 different directions.", "By Löwdin's projections, Cu's d orbitals hold 8.79 electrons, and dxy + dx²−y² − (dxz + dyz)/2 − dz² is −0.02, with z along the axis of Vzz. These counts move charge from anions to cations, so they compare only between sites with like neighbours, and to about 0.03 electron. A positive imbalance makes Vzz more positive, but uneven p orbitals, which aren't counted, often outweigh it.", "The remaining notes are on the crystal's structure and ground state.", "The crystal's relaxation moved far from the starting structure.", "Without a U, the gap in r²SCAN of a compound with moments on an open d shell can be several times too narrow."]}, "run_times": {"this_property": ["r²SCAN single point with electric field gradients (40 atoms, 72 k-points, spin-polarised): 1.8 min on 16 vCPUs (AMD EPYC).", "r²SCAN single point (40 atoms, 72 k-points, spin-polarised): 3.0 min on 16 vCPUs (AMD EPYC).", "Together these used 75 vCPU-minutes."]}}